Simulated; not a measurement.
{"formula": "Sr2CuF6", "space_group": "I4/mmm", "property": "band gap", "method": {"name": "HSE06, without phonons or spin–orbit coupling", "program": "dft", "known_error": "In our tests on 44 magnetic insulators of 3d metals, HSE06 missed the measured gap, mostly an edge of absorption, by 0.7 eV on average, and was usually too wide."}, "notes": ["Whether the gap is direct is judged in the zone of the magnetic cell, which is twice as large as the crystal's primitive cell and folds its bands.", "Excitations within a partly filled d shell can absorb light far below this gap.", "The remaining notes are on the crystal's structure and ground state.", "r²SCAN can choose the wrong magnetic order, or give one to a crystal that really has none."], "caution": "The crystal's structure or ground state is in some doubt; see the notes after the results.", "structure": {"cell": {"a": 4.068, "c": 14.554}, "sites": [["Sr", "4e", 0, 0, 0.3452], ["Cu", "2a", 0, 0, 0], ["F", "4c", 0, 0.5, 0], ["F", "4d", 0, 0.5, 0.25], ["F", "4e", 0, 0, 0.1271]], "relaxed_in": "r²SCAN", "starting_structure": "a calculated one from the Open Quantum Materials Database"}, "values": {"band_gap_eV": 3.66, "gap_type": "indirect", "least_direct_gap_eV": 4.24, "sizes_of_the_largest_moments_within_atomic_spheres_μB": {"Cu": 0.81}}, "ground_state": {"method": "r²SCAN", "program": "dft", "energy_above_hull_meV_per_atom": 79, "band_gap_eV": 0.55, "magnetic_order": "antiferromagnetic", "kind_of_order_is_decided_in_this_method": false}, "notes_on_the_results": {"notes": ["The remaining notes are on the crystal's structure and ground state.", "Another structure of this formula, a measured one (COD 1534087) in space group Cmce, lies 77 meV per atom below the crystal."]}, "run_times": {"this_property": ["HSE06 single point with band energies (18 atoms, 36 k-points, bands at 5 k-points, spin-polarised): 30 s on 16 vCPUs (AMD EPYC)."]}}